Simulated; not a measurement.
{"formula": "NdMgPt", "space_group": "P-62m", "property": "electric field gradients and quadrupole couplings", "method": {"name": "r²SCAN", "program": "our DFT code", "known_error": "These runs use's own PAW data, which differ from the ground state's."}, "notes": ["The gradients are for atoms at rest. Vzz is the tensor's principal value of largest size. A coupling is the size of eQVzz/h, for the isotope's tabulated quadrupole moment Q (Stone, IAEA, INDC(NDS)-0833, 2021). A site's number counts its element's sites in the structure's order.", "Spin–orbit coupling is left out, which can move the gradients at and beside Pt. In our tests it moved some heavy elements' by next to nothing, and Bi's in Bi₂Se₃ by over half.", "In our tests on five metals of lanthanides with 4f in the core, each relaxed in both codes, our DFT code's and VASP's gradients at atoms other than the lanthanide and Pt differed by up to a quarter, and small ones and their asymmetries by more.", "Any hyperfine field from the 4f moments of Nd is left out.", "The remaining notes are on the crystal's structure and ground state.", "Nd is calculated as trivalent, with its 4f electrons held in the core, so their moment and levels are left out. Its PAW file is pslibrary's, regenerated with an added f projector that was set by agreement with VASP.", "The ground state's values with spin–orbit coupling are our DFT code's without it, plus the changes that VASP finds in r²SCAN, since our DFT code can't add it with our PAW files that hold 4f electrons in the core."], "caution": "Some of these results are doubtful; see the notes after them.", "values": {"sites": {"Nd": {"Vzz_1e21_V_per_m2": null}, "Mg": {"Vzz_1e21_V_per_m2": 0.78, "asymmetry": 0.49, "isotope": "25Mg", "quadrupole_coupling_size_MHz": 3.74, "highest_NQR_line_MHz": 1.08}, "Pt1": {"Vzz_1e21_V_per_m2": 6.77, "asymmetry": 0.0, "Vzz_axis": "along c"}, "Pt2": {"Vzz_1e21_V_per_m2": 24.0, "asymmetry": 0.0, "Vzz_axis": "along c"}}}, "structure": {"cell": {"a": 7.552, "c": 4.114}, "sites": [["Nd", "3f", 0.413, 0, 0], ["Mg", "3g", 0.7612, 0, 0.5], ["Pt", "1a", 0, 0, 0], ["Pt", "2d", "1/3", "2/3", 0.5]], "relaxed_in": "r²SCAN", "starting_structure": "a measured one from the Crystallography Open Database"}, "ground_state": {"method": "r²SCAN", "program": "our DFT code", "energy_above_hull_meV_per_atom": 0, "magnetic_order_without_4f_moments": "none"}, "notes_on_the_results": {"notes": ["In 10²¹ V/m², Vzz comes out as −3.51 (asymmetry 0.19) at Nd. That isn't given as a value, since the 4f electrons are frozen as a round shell, which leaves out their own gradient.", "By Löwdin's projections in our DFT code, Pt1's d orbitals hold 9.33 electrons, and dxy + dx²−y² − (dxz + dyz)/2 − dz² is −0.08, with z along the axis of Vzz; Pt2's d orbitals hold 9.15 electrons, and dxy + dx²−y² − (dxz + dyz)/2 − dz² is +0.04, with z along the axis of Vzz. These counts move charge from anions to cations, so they compare only between sites with like neighbours, and to about 0.03 electron. A positive imbalance makes Vzz more positive, but uneven p orbitals, which aren't counted, often outweigh it.", "The gradient at Pt1 and Pt2 is what is left of large parts that cancel.", "At Mg, a coarser mesh of k-points may change the gradient by up to a quarter, or by 0.04 × 10²¹ V/m² where it is small.", "We haven't compared a gradient at Pt1 and Pt2 with measurement, so the known error doesn't cover it."]}, "run_times": {"this_property": ["Our DFT code, r²SCAN single point with electric field gradients (9 atoms, 2,420 k-points): 71 s on 4 vCPUs (Intel Xeon).", "Our DFT code, r²SCAN single point with electric field gradients on a coarser k-mesh as a check (9 atoms, 1,296 k-points): 1.8 min on 4 vCPUs (Intel Xeon).", "Our DFT code, r²SCAN single point (9 atoms, 588 k-points): 33 s on 4 vCPUs (AMD EPYC).", "Together these used 14 vCPU-minutes."]}}